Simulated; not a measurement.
{"formula": "MgAl4VO8", "space_group": "R3m", "property": "band gap", "method": {"name": "HSE06, without phonons or spin–orbit coupling", "program": "dft", "known_error": "In our tests on seven magnetic oxides of Ti or V, HSE06's gap was 0.9 to 2.2 eV wider than the measured one."}, "notes": ["Whether the gap is direct is judged in the zone of the magnetic cell, which is twice as large as the crystal's primitive cell and folds its bands.", "HSE06 can hold up moments and open a false gap in a compound that is really a metal, as many with one d electron or a mixed valence are.", "The remaining notes are on the crystal's structure and ground state.", "r²SCAN+U can choose the wrong magnetic order, or give one to a crystal that really has none."], "caution": "The crystal's structure or ground state is in some doubt; see the notes after the results.", "structure": {"cell": {"a": 5.707, "c": 14.285}, "sites": [["Mg", "3a", 0, 0, 0], ["Al", "3a", 0, 0, 0.2418], ["Al", "9b", 0.171, 0.829, 0.4548], ["V", "3a", 0, 0, 0.623], ["O", "3a", 0, 0, 0.3754], ["O", "3a", 0, 0, 0.8624], ["O", "9b", 0.1544, 0.8456, 0.7189], ["O", "9b", 0.1708, 0.8292, 0.1948]], "relaxed_in": "r²SCAN+U (U = 1 eV on V)", "starting_structure": "a calculated one from the Alexandria database"}, "values": {"band_gap_eV": 2.24, "gap_type": "indirect", "least_direct_gap_eV": 2.37, "sizes_of_the_largest_moments_within_atomic_spheres_μB": {"V": 2.16}}, "ground_state": {"method": "r²SCAN+U", "program": "dft", "energy_above_hull_meV_per_atom": 70, "band_gap_eV": 1.47, "magnetic_order": "antiferromagnetic"}, "notes_on_the_results": {"notes": ["The remaining notes are on the crystal's structure and ground state.", "The lowest calculated mixture of competing phases rests on the fitted energy of V, with which that metal's compounds are usually off by 0.1 eV for each of its atoms, and seldom by over 0.3. Alloys and other metal-rich compounds of V are left out in r²SCAN+U, and one of them might lower the mixture."]}, "run_times": {"this_property": ["HSE06 single point (28 atoms, 32 k-points, spin-polarised): 65 s on 16 vCPUs (Intel Xeon)."]}}